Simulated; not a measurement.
{"formula": "KFe(SeO4)2", "space_group": "C2/m", "property": "relaxed structure and formation energy", "method": {"name": "r²SCAN+U (U = 2.5 eV on Fe)", "program": "dft", "known_error": "On oxides and halides with a U in our tests, it missed measured formation enthalpies by 0.03 eV per atom and volumes by 1% on average. Its competing phases and elements may have used any of our builds. Put on one zero, their energies agreed within 0.13 meV per atom in nine of ten, but about one magnetic run in fifty ended in another state."}, "notes": ["A learned potential took the relaxation's first steps, and DFT finished it. No distortion of lower symmetry was looked for, except any that an order of spins or orbitals brings, so the crystal may be unstable against one.", "The hull is built from a list of measured and predicted phases of these elements, in the same method. Most of those were relaxed by a learned potential and then loosely by DFT, which in a few left the potential's cell as it was.", "The energies of the metals with a U, and of O₂, F₂ and Cl₂, each have a shift that is fitted to measured formation enthalpies.", "A label such as O1 counts that element's sites, in the structure's order.", "The formation energy is relative to bcc K, Fe's fitted energy, trigonal Se and O₂'s fitted energy.", "Our list of phases has no other structure of this formula, so none was compared.", "Its gap is called direct or indirect in the zone of the magnetic cell, which is twice as large as the crystal's primitive cell and folds its bands.", "In our tests on oxides, the gap in r²SCAN with a U missed measured ones by 0.5 eV on average, and was about as often too wide as too narrow.", "r²SCAN+U can choose the wrong magnetic order, or give one to a crystal that really has none."], "structure": {"cell": {"a": 8.351, "b": 5.448, "c": 7.949, "beta": 95.47}, "sites": [["K", "2a", 0, 0, 0], ["Fe", "2c", 0, 0, 0.5], ["Se", "4i", 0.3749, 0, 0.7025], ["O", "4i", 0.2367, 0, 0.5399], ["O", "4i", 0.3099, 0, 0.8872], ["O", "8j", 0.0097, 0.2545, 0.3153]], "relaxed_in": "r²SCAN+U (U = 2.5 eV on Fe)", "before_relaxation": {"source": "a calculated one, made by putting other elements into a structure from the Materials Project or the Crystallography Open Database and relaxing it with the learned potential PET-OMat", "space_group": "C2/m", "cell": {"a": 8.575, "b": 5.495, "c": 8.168, "beta": 93.98}, "sites": [["K", "2a", 0, 0, 0], ["Fe", "2c", 0, 0, 0.5], ["Se", "4i", 0.3674, 0, 0.7], ["O", "4i", 0.2319, 0, 0.5417], ["O", "4i", 0.3034, 0, 0.8847], ["O", "8j", 0.0176, 0.2524, 0.3185]]}}, "values": {"formation_energy_eV_per_atom": -1.24, "energy_above_hull_meV_per_atom": 0, "band_gap_eV": 2.72, "gap_is_direct": false, "least_direct_gap_eV": 2.74, "density_g_per_cm3": 3.51, "volume_Å3_per_atom": 15.0, "magnetic_order": "antiferromagnetic", "kind_of_order_is_decided_in_this_method": true, "net_moment_μB_per_formula_unit": 0.0, "dimensions_of_bonding": 3, "is_polar": false, "nearest_neighbours_Å": {"Se–O": 1.61, "Fe–O": 1.97, "K–O": 2.82}, "neighbours": {"K": "10 O (2 at 2.82, 4 at 2.86 and 4 at 3.24 Å)", "Fe": "6 O (2 at 1.97 and 4 at 2.03 Å) [FeO₆ octahedron, angles 86 to 94°]", "Se": "4 O (1 at 1.61, 1 at 1.65 and 2 at 1.66 Å) [SeO₄ tetrahedron, angles 107 to 116°]", "O1": "1 Se at 1.65 Å and 1 Fe at 1.97 Å (Se–O–Fe 138°)", "O2": "1 Se at 1.61 Å and 3 K (1 at 2.82 and 2 at 3.24 Å)", "O3": "1 Se at 1.66 Å, 1 Fe at 2.03 Å (Se–O–Fe 133°) and 1 K at 2.86 Å"}, "shortest_distances_of_other_pairs_Å": {"K–Fe": 3.97}, "lowest_mixture_of_other_formulas": [{"formula": "Fe2(SeO4)3", "space_group": "P2_1/c", "share_of_atoms": 0.708, "formation_energy_eV_per_atom": -1.024, "structure_is_from": "the Materials Project"}, {"formula": "K2SeO4", "space_group": "Pnma", "share_of_atoms": 0.292, "formation_energy_eV_per_atom": -1.634, "structure_is_from": "the Materials Project"}], "energy_above_that_mixture_meV_per_atom": -38}, "notes_on_the_results": {"notes": ["Through its 6 O, Fe shares corners with 6 Se. Through its 4 O, Se shares corners with 3 Fe. That count leaves out K.", "The relaxed crystal is itself among the listed phases, one from Alexandria.", "Occupations of the d shells' natural orbitals, out of 1 for each spin, with U = 2.5 eV on Fe: Fe, majority 0.99 × 5 and minority 0.23 × 2, 0.10, 0.09, 0.06."]}, "run_times": {"relaxation_and_ground_state": ["The learned potential PET-OMat, first guess at the structure, which DFT may not use (12 atoms): 8 s on 4 vCPUs (Intel Xeon).", "r²SCAN+U single point, 8 runs (12 atoms): from 8 s (63 k-points, light settings) to 15 s (72 k-points, spin-polarised, light settings) on 4 vCPUs (Intel Xeon), summing to 85 s.", "r²SCAN+U single point, 8 runs (spin-polarised): from 5 s (24 atoms, 32 k-points, light settings) to 25 s (24 atoms, 120 k-points) on 16 vCPUs (AMD EPYC), summing to 77 s.", "r²SCAN+U relaxation (12 atoms, 48 k-points, spin-polarised, 7 steps): 10 s on 16 vCPUs (AMD EPYC).", "r²SCAN+U single point with band energies, 3 runs (24 atoms, 120 k-points, spin-polarised): from 26 s (bands at 30 k-points) to 2.6 min (bands at 54 k-points) on 16 vCPUs, summing to 3.9 min.", "Together these used 91 vCPU-minutes."]}}